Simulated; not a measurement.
{"formula": "Ca5(PO4)3F", "space_group": "P6_3/m", "property": "relaxed structure and ground state", "method": {"name": "rev-vdW-DF2", "program": "VASP 6.6.1", "in_general": "The crystal is relaxed with density functional theory in VASP, a plane-wave PAW code, using rev-vdW-DF2, a nonlocal van der Waals functional, with spin. DFT starts from a learned potential's guess (PET-MAD or PET-OMat) where that lies near the starting structure, and from the starting structure too where the guess goes far. A few collinear magnetic orders are tried wherever a moment survives, and the relaxation keeps the starting symmetry unless such an order lowers it. All this is at 0 K, for perfectly ordered crystals, without zero-point energy, spin–orbit coupling or a Hubbard U. VASP gives the energies, forces and stresses, and our own optimiser moves the atoms and the cell, with the stress corrected for the finite cutoff."}, "structure": {"cell": {"a": 9.381, "c": 6.867}, "sites": [["Ca", "4f", "1/3", "2/3", 0.0006], ["Ca", "6h", 0.0048, 0.2475, 0.25], ["P", "6h", 0.3985, 0.3688, 0.25], ["O", "6h", 0.1589, 0.6737, 0.25], ["O", "6h", 0.5325, 0.1227, 0.25], ["O", "12i", 0.0863, 0.3415, 0.5684], ["F", "2a", 0, 0, 0.25]], "relaxed_in": "rev-vdW-DF2", "starting_structure": "a measured one from the Crystallography Open Database", "before_relaxation": {"space_group": "P6_3/m", "cell": {"a": 9.372, "c": 6.883}, "sites": [["Ca", "4f", "1/3", "2/3", 0.0011], ["Ca", "6h", 0.0071, 0.249, 0.25], ["P", "6h", 0.3984, 0.369, 0.25], ["O", "6h", 0.1575, 0.6731, 0.25], ["O", "6h", 0.5335, 0.1211, 0.25], ["O", "12i", 0.084, 0.3411, 0.5708], ["F", "2a", 0, 0, 0.25]]}}, "values": {"volume_Å3_per_atom": 12.46, "density_g_per_cm3": 3.2, "formation_energy_eV_per_atom": -3.154, "band_gap_eV": 5.62, "least_direct_gap_eV": 5.67, "magnetic_order": "none"}, "measured": ["Measured at an unlisted temperature: a = 9.372 Å and c = 6.883 Å (source paper unknown; COD 2104755). The relaxed volume is the same. In the measured cell, the relaxed fractional coordinates put every atom within 0.03 Å of its measured place."], "notes_on_the_results": {"notes": ["Relaxed Ca₅(PO₄)₃F: space group P6_3/m, 42 atoms in the primitive cell, 12.46 Å³ per atom, 3.20 g/cm³", "Neighbours: Ca1 has 9 O (3 at 2.39, 3 at 2.44 and 3 at 2.80 Å). Ca2 has 1 F at 2.30 Å and 6 O at 2.34 to 2.71 Å [distorted CaFO₆ pentagonal bipyramid]. P has 4 O (3 at 1.55 and 1 at 1.56 Å). O1 and O3 have 1 P at 1.55 Å and 3 Ca (2 at 2.34 to 2.47 and 1 at 2.71 to 2.80 Å). O2 has 1 P at 1.56 Å and 3 Ca (1 at 2.36 and 2 at 2.44 Å). F has 3 Ca at 2.30 Å. The shortest Ca–Ca distance is 3.42 Å.", "Formation energy: −3.154 eV per atom, from fcc Ca (space group Fm-3m), black P (space group Cmce; measured enthalpies start from red P or else from white P, which lies higher), O₂ molecules and F₂ molecules.", "Magnetism: no moments survive from a start with parallel spins.", "Band gap (rev-vdW-DF2): 5.62 eV, indirect, from a point near k = (0.2, 0.09, 0) to Γ. At their nearest, the two edges' k-points lie 0.20 Å⁻¹ apart. The least direct gap is 5.67 eV, at Γ. Here k is in the reciprocal axes of the conventional cell."]}, "run_times": {"this_calculation": ["The learned potential PET-MAD, first guess at the structure, which DFT may not use (42 atoms): 18 s on 4 vCPUs (Intel Xeon).", "VASP, rev-vdW-DF2 single point, 2 runs (42 atoms): 3.3 min (12 k-points, spin-polarised, light settings) and 4.0 min (80 k-points) on 32 vCPUs.", "The learned potential PET-OMat, finite-difference Hessian to precondition DFT's relaxation (42 atoms): 11 s on 4 vCPUs (Intel Xeon).", "VASP, rev-vdW-DF2 relaxation (42 atoms, 12 k-points, 5 steps): 5.4 min on 32 vCPUs (AMD EPYC).", "VASP, rev-vdW-DF2 single point with band energies (42 atoms, 36 k-points, bands at 80 k-points): 11 min on 32 vCPUs (Intel Xeon).", "Together these used 13 vCPU-hours."]}}